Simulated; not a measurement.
{"series": "Mn in place of Si at the interfaces of CoSi (B20)", "what_changes": "the other material or the faces that meet", "about": "These values are gathered from the members' own records, and the series may have further members that aren't given here. A pair of members is compared in the methods that have both. The methods disagree on it if two put it in opposite orders, each by more than any stated margin, and it's otherwise too close to tell if one is within that margin. Signs are counted likewise. A percentage is null where the mean size is within the margin. Agreement between methods doesn't show that they're right.", "quantities": [{"quantity": "segregation energy, in eV: the guest's lowest form at the interface less its lowest in the bulk, so negative where it's bound", "methods_and_checks": ["r²SCAN relaxations, from a learned potential's search, with the other methods as single points on those structures, scaled to their own lattices. They're at 0 K, with one guest in a small periodic cell. A guest is kept to its named sort of site, in the bulk too, though it may prefer another. In our tests on 6 cases at interfaces, twice the area moved the lowest segregation energy by 0.04 eV on average (8% of the mean size, and at most 0.11 eV), and the change in the work of separation by 0.07 eV on average (8% of the mean size, and at most 0.18 eV). Harder searches on other potentials found a form over 0.05 eV lower, in the bulk or at the interface, in none of 20 random cases, and on the faces in 4 of 20. None of those tests had a compound wire or SiO2. Too few measurements could be compared to pass or fail our segregation energies at interfaces. Against the only one, a loosely measured enthalpy at Al's interface with Al₂O₃, r²SCAN bound the guest too weakly, by 57% of the measured size."], "members": [{"member": "coincidence interface of B20 CoSi(001) with Ti-terminated TiN(111)", "note": "r²SCAN gives CoSi moments here that are probably that functional's error, and which have moved its values at such interfaces by up to about 30%. So the other methods are the better guide. In r²SCAN, at the interface, the cell without the guest is magnetic, which may be an artefact.", "r²SCAN": -0.8, "PBEsol": -0.55, "RPBE": -0.54}, {"member": "coincidence interface of B20 CoSi(001) with O-terminated α-quartz SiO2(0001)", "r²SCAN": -1.38, "PBEsol": -0.6, "RPBE": -0.7}], "agreement": {"margin": 0.05, "PBEsol against r²SCAN": {"on_each_member's_sign": {"agree": 2, "disagree": 0}, "on_each_pair's_order": {"agree": 0, "disagree": 0, "too_close_to_tell": 1}, "mean_difference": 0.515, "mean_absolute_difference_as_percent_of_the_mean_size": 47.2, "mean_absolute_difference_in_changes_between_members_as_percent_of_their_mean_size": 91.4}, "RPBE against r²SCAN": {"on_each_member's_sign": {"agree": 2, "disagree": 0}, "on_each_pair's_order": {"agree": 1, "disagree": 0}, "mean_difference": 0.47, "mean_absolute_difference_as_percent_of_the_mean_size": 43.1, "mean_absolute_difference_in_changes_between_members_as_percent_of_their_mean_size": 72.4}}}, {"quantity": "change in the ideal work of separation, in eV for each guest, when the interface is parted into two free faces, with the guest on the face of the wire", "methods_and_checks": ["r²SCAN relaxations, from a learned potential's search, with the other methods as single points on those structures, scaled to their own lattices. They're at 0 K, with one guest in a small periodic cell. A guest is kept to its named sort of site, in the bulk too, though it may prefer another. In our tests on 6 cases at interfaces, twice the area moved the lowest segregation energy by 0.04 eV on average (8% of the mean size, and at most 0.11 eV), and the change in the work of separation by 0.07 eV on average (8% of the mean size, and at most 0.18 eV). Harder searches on other potentials found a form over 0.05 eV lower, in the bulk or at the interface, in none of 20 random cases, and on the faces in 4 of 20. None of those tests had a compound wire or SiO2. This sort missed its lab check, of the sign of a guest's effect on adhesion. With the guest in the lowest form that counted on either face, r²SCAN (in some cases r²SCAN+rVV10) had the right sign in 12 of 13 cases where it lowers a measured adhesion, and in 6 of 11 where it raises one (3 of 11 before we found values on oxides' faces unsound, and stopped counting them). With the guest kept on the wire's face those were 9 of 13 and 9 of 11. Most of the measurements are loose, and a bare face can be far more reactive than a real one."], "members": [{"member": "coincidence interface of B20 CoSi(001) with Ti-terminated TiN(111)", "r²SCAN": 0.47, "PBEsol": 0.28, "RPBE": 0.21}, {"member": "coincidence interface of B20 CoSi(001) with O-terminated α-quartz SiO2(0001)", "r²SCAN": 0.41, "PBEsol": -0.11, "RPBE": -0.07}], "agreement": {"margin": 0.05, "PBEsol against r²SCAN": {"on_each_member's_sign": {"agree": 1, "disagree": 1}, "on_each_pair's_order": {"agree": 1, "disagree": 0}, "mean_difference": -0.355, "mean_absolute_difference_as_percent_of_the_mean_size": 80.7, "mean_absolute_difference_in_changes_between_members_as_percent_of_their_mean_size": 550.0}, "RPBE against r²SCAN": {"on_each_member's_sign": {"agree": 1, "disagree": 1}, "on_each_pair's_order": {"agree": 1, "disagree": 0}, "mean_difference": -0.37, "mean_absolute_difference_as_percent_of_the_mean_size": 84.1, "mean_absolute_difference_in_changes_between_members_as_percent_of_their_mean_size": 366.7}}}]}